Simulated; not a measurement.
{"formula": "BaZrMoN4", "space_group": "P2_1/m", "property": "effective masses", "method": {"name": "r²SCAN without spin–orbit coupling or phonons, as the bare bands' conductivity masses, averaged over each edge's carriers at 300 K", "program": "The DFT code and BoltzTraP2 26.3.1", "known_error": "In our tests against HSE06 with spin–orbit coupling, r²SCAN's mean masses were 8% off for the electrons of 12 semiconductors and 13% off for the holes of nine, which were mostly too light."}, "notes": ["A carrier's mass is the harmonic mean over directions.", "The distance to the next band is the least at one k-point, among the states within 0.1 eV of the edge.", "Coordinates of k are in the reciprocal axes of the conventional cell.", "The remaining notes are on the crystal's structure and ground state.", "The gap in r²SCAN is typically 20 to 30% too narrow, by our tests."], "structure": {"cell": {"a": 5.767, "b": 5.866, "c": 7.367, "beta": 108.57}, "sites": [["Ba", "2e", 0.225, 0.25, 0.439], ["Zr", "2e", 0.321, 0.25, 0.9635], ["Mo", "2e", 0.7762, 0.25, 0.8472], ["N", "2e", -0.0002, 0.25, 0.0761], ["N", "2e", 0.9757, 0.25, 0.6942], ["N", "4f", 0.4559, 0.5125, 0.1773]], "relaxed_in": "r²SCAN", "starting_structure": "a calculated one from the Alexandria database"}, "values": {"electron_mass_mₑ": 1.3, "electron_masses_by_direction_mₑ": {"along b": 0.8, "at 10° from [10−1]": 1.3, "at 5° from [101]": 4.9}, "electron_density_of_states_mass_mₑ": 1.7, "effective_density_of_conduction_states_at_300_K_per_cm3": 5.6e+19, "conduction_bottom_at": "zone-boundary point k = (0.5, 0, 0)", "distance_to_the_next_conduction_band_eV": 0.29, "hole_mass_mₑ": 1.7, "hole_masses_by_direction_mₑ": {"along b": 0.63, "at 10° from [10−1]": 7.8, "at 5° from [101]": 31}, "hole_density_of_states_mass_mₑ": 4.1, "effective_density_of_valence_states_at_300_K_per_cm3": 2.1e+20, "valence_top_at": "zone-boundary point k = (0.5, 0, 0)", "distance_to_the_next_valence_band_eV": 0.34}, "ground_state": {"method": "r²SCAN", "program": "dft", "energy_above_hull_meV_per_atom": 63, "magnetic_order": "none"}, "run_times": {"this_property": ["r²SCAN single point with band energies, 5 runs (14 atoms, 40 k-points): from 7 s (bands at 77 k-points) to 15 s (bands at 320 k-points) on 16 vCPUs (AMD EPYC), summing to 62 s.", "BoltzTraP2, band interpolation and Boltzmann transport (14 atoms, 4 bands, 559 irreducible k-points): 6 s on 4 vCPUs (AMD EPYC).", "Together these used 17 vCPU-minutes."]}}